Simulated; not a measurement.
{"formula": "Rb3La2NdS6", "space_group": "C2/m", "property": "orbital make-up of the electronic states", "method": {"name": "r²SCAN+rVV10, with Löwdin's projections of the states", "program": "our DFT code", "known_error": "In our tests on 61 crystals, our DFT code and VASP agreed within 0.05 eV on a centre and 1 point on a share nine times in ten, but another choice of orbitals often changes a share by 10 to 60% of itself, and typically moves a centre by 0.1 eV, or by 0.3 for an early metal's d and 0.7 for a metal's p."}, "notes": ["Our DFT code projects the states on free atoms' orbitals, made orthogonal by Löwdin's method, and our own script averages over energy, so counts and shares are approximate.", "A shell's centre is the mean energy of the middle 80% of its filled states, over all its element's atoms, and its marks are the means around their 10% and 90% points. Its count includes its share of the bonds, so a formally empty shell has one too.", "Energies are from the valence-band top, and states are counted down to −12 eV, or −17 for Rb 4p, La 5d, Nd 5d and S 3p. A shell may have gaps between its marks, so its centre is a mean and needn't be a level. Weight in a distant band can pull a mark far out, and the centre too.", "The shares of the highest filled and the lowest empty state are means over any states that are degenerate with them. Those within 0.3 eV can differ, since a flatter band nearby can outweigh that state.", "The rest of the states lies in shells that aren't named, such as most elements' outer s, or in no orbital, as between the atoms. Most metals' empty p shells aren't projected on, so their neighbours' counts and shares take in part of that weight.", "The d shells of La and Nd are wide enough to take in part of the neighbours' states, so their weight in the filled states can be too high.", "The f shell of La is empty in the free atom, so its count is mixed in from other states, and its weight in the filled states depends much on the projection.", "These states are calculated without spin–orbit coupling, which would split Rb 4p.", "The remaining notes are on the crystal's structure and ground state.", "Nd is calculated as trivalent, with its 4f electrons held in the core, so their moment and levels are left out. Its PAW file is pslibrary's, regenerated with an added f projector that was set by agreement with VASP.", "The gap in r²SCAN+rVV10 is usually too narrow, but the 4f levels that are left out, above all Pr's and Tb's, can really lie inside a wide gap, and make the real one narrower still."], "structure": {"cell": {"a": 7.38, "b": 12.783, "c": 7.998, "beta": 107.92}, "sites": [["Rb", "2a", 0, 0, 0], ["Rb", "4g", 0, 0.3331, 0], ["La", "4h", 0, 0.1666, 0.5], ["Nd", "2d", 0, 0.5, 0.5], ["S", "4i", 0.2377, 0, 0.7007], ["S", "8j", 0.2315, 0.3353, 0.7007]], "relaxed_in": "r²SCAN+rVV10", "starting_structure": "a calculated one from the Alexandria database"}, "values": {"filled_shells": {"Rb 4p": {"electrons_per_atom": 6.0, "centre_eV": -9.78, "lower_mark_eV": -10.4, "upper_mark_eV": -9.6}, "La 5d": {"electrons_per_atom": 1.7, "centre_eV": null, "lower_mark_eV": null, "upper_mark_eV": -0.8}, "La 4f": {"electrons_per_atom": 0.2, "centre_eV": -0.57, "lower_mark_eV": -3.6, "upper_mark_eV": -0.2}, "Nd 5d": {"electrons_per_atom": 1.8, "centre_eV": null, "lower_mark_eV": null, "upper_mark_eV": -0.8}, "S 3p": {"electrons_per_atom": 4.9, "centre_eV": -1.0, "lower_mark_eV": -1.9, "upper_mark_eV": -0.3}}, "shares_within_0.3_eV_of_the_valence_band_top_percent": {"S 3p": 92, "La 4f": 3, "La 5d": 1, "the rest": 3}, "shares_within_0.3_eV_of_the_conduction_band_bottom_percent": {"La 5d": 45, "Nd 5d": 26, "S 3p": 8, "La 4f": 2, "the rest": 19}, "shares_of_the_highest_filled_state_percent": {"S 3p": 93, "La 4f": 5, "the rest": 2}, "shares_of_the_lowest_empty_state_percent": {"La 5d": 47, "Nd 5d": 26, "S 3p": 7, "the rest": 20}}, "ground_state": {"method": "r²SCAN+rVV10", "program": "our DFT code", "energy_above_hull_meV_per_atom": 1, "magnetic_order_without_4f_moments": "none"}, "notes_on_the_results": {"notes": ["Part of La 5d lies far down, among the s bands, which pull its lower mark down to −10.7 eV, and can pull its centre too, which comes out at −2.40 eV, so neither is given as a value.", "Part of Nd 5d lies far down, among the s bands, which pull its lower mark down to −10.6 eV, and can pull its centre too, which comes out at −2.27 eV, so neither is given as a value.", "The highest energy at which Rb 4p holds most of the states is −9.28 eV, and the next band begins 6.90 eV above that."]}, "run_times": {"this_property": ["Our DFT code, r²SCAN+rVV10 single point with density of states (12 atoms, 4×4×4 k-mesh, 648-point k-mesh for the density of states): 75 s on 16 vCPUs (Intel Xeon)."]}}